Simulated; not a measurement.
{"formula": "CaScAu4", "space_group": "P4/mmm", "property": "Mössbauer parameters", "of": {"nucleus": "197Au"}, "method": {"name": "r²SCAN", "program": "dft", "known_error": "Those of linear gold(I) were 11 to 38% too small, and those of square-planar gold(III) up to 1.9 mm/s off, most of all where the measured one is near zero."}, "notes": ["Spin–orbit coupling is left out, which can move the gradients at and beside Au. In our tests it moved some heavy elements' by next to nothing, and Bi's in Bi₂Se₃ by over half.", "The line was fitted to shifts from −1.47 to +2.45 mm/s, so one outside that range may be further off."], "values": {"sites": {"Au1": {"isomer_shift_mm_per_s": null, "quadrupole_splitting_mm_per_s": -1.05, "Vzz_1e21_V_per_m2": -9.87, "asymmetry": 0, "Vzz_axis": "along c (along its bonds to Au and Ca)"}, "Au2": {"isomer_shift_mm_per_s": null, "quadrupole_splitting_mm_per_s": -0.91, "Vzz_1e21_V_per_m2": -8.62, "asymmetry": 0, "Vzz_axis": "along c (along its bonds to Au and Sc)"}}}, "structure": {"cell": {"a": 3.627, "c": 8.978}, "sites": [["Ca", "1a", 0, 0, 0], ["Sc", "1d", 0.5, 0.5, 0.5], ["Au", "2g", 0, 0, 0.3424], ["Au", "2h", 0.5, 0.5, 0.1761]], "relaxed_in": "r²SCAN", "starting_structure": "a calculated one from the Alexandria database"}, "ground_state": {"method": "r²SCAN", "program": "dft", "energy_above_hull_meV_per_atom": 68, "magnetic_order": "none"}, "notes_on_the_results": {"notes": ["The parameters are for atoms at rest. Velocities are for the γ ray of 77.3 keV. The splitting has the sign of eQVzz, for the ground level's tabulated quadrupole moment Q of +547 mb (Stone, IAEA, INDC(NDS)-0833, 2021). A site's number counts its element's sites in the structure's order.", "At Au1 the isomer shift comes out as +4.17 mm/s.", "At Au2 the isomer shift comes out as +4.51 mm/s.", "By Löwdin's projections in the DFT code, Au1's d orbitals hold 9.68 electrons, and dxy + dx²−y² − (dxz + dyz)/2 − dz² is 0.00, with z along the axis of Vzz; Au2's d orbitals hold 9.71 electrons, and dxy + dx²−y² − (dxz + dyz)/2 − dz² is +0.03, with z along the axis of Vzz. These counts move charge from anions to cations, so they compare only between sites with like neighbours, and to about 0.03 electron. A positive imbalance makes Vzz more positive, but uneven p orbitals, which aren't counted, often outweigh it.", "The isomer shift is against a source in Pt, from the density at the nucleus by a straight line that is fitted to the measured shifts of 12 sites. It misses those by nearly a fifth of their range, so the shift isn't given as a value."]}, "run_times": {"this_property": ["r²SCAN single point with electric field gradients (6 atoms, 3,380 k-points): 62 s on 4 vCPUs (Intel Xeon).", "r²SCAN single point with electric field gradients on a coarser k-mesh as a check (6 atoms, 1,568 k-points): 15 s on 4 vCPUs (Intel Xeon).", "r²SCAN single point (6 atoms, 726 k-points): 17 s on 4 vCPUs (AMD EPYC).", "Together these used 6.3 vCPU-minutes."]}}